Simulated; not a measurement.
{"material": "amorphous Ti₁O₁.₄₅N₀.₃₆ on monolayer MoSe₂", "family": "amorphous insulators on monolayer channels", "design": {"channel": "MoSe2", "host": "Ti", "guest": null, "share": 0.3, "nitrogen": 0.2}, "what": "one periodic stack of amorphous Ti₁O₁.₄₅N₀.₃₆ and monolayer MoSe₂, with two interfaces", "formula": "Mo12Ti45H8N18O67Se24", "method": "A stack is periodic, with one perfect trigonal prismatic sheet of 12 formula units between the two faces of a film of the insulator. The film was melted and quenched alone by the learned potential PET-MAD, with every mass set to 25 u, and four hydrogens on each face, which extra anions balance (two H₂O in an oxide). Restraints kept it within 21 Å, the anions apart, and each hydrogen on an anion near its face. That potential, with D3's dispersion, laid the sheet on the film and set the stack's height. Then r²SCAN+rVV10 relaxed its atoms for up to about eight steps at Γ, and r²SCAN at one other k-point lined up the sheet and the film's middle by the potentials at their atoms. The insulator's edges are medians over 6 cells of the glass alone, which PET-MAD quenched and r²SCAN relaxed. They are from PBE0 with 1/ε∞ of exact exchange, in one snapshot of PET-MAD's zero-point and 300 K vibrations. The sheet is cut from the 2H crystal, as r²SCAN+rVV10 relaxes that. Its edges are the free sheet's in HSE06, each moved as spin–orbit coupling moves r²SCAN's. The code is our DFT code, but for the crystal, the spin–orbit shifts and the glass's ε∞, which are VASP's.", "check_against_measurements": {"summary": "This method failed its check, against 20 barriers for holes by photoemission on MoS₂ and WS₂ of one or more layers. A change of insulator was 1.31 eV off (root mean square), where 0.5 was allowed and predicting no change gives 1.28. The values were 1.0 eV off, and the worst, one each of TiO₂ and ZnO, 2.5 eV. Three changes of channel on silica were 0.95 eV off, against 0.57. Six conduction edges by internal photoemission were from 0.4 eV too low to 1.4 eV too high. These figures are from before hydrogen was tethered to the anions in the melt. The channel's gap, which the barrier for electrons subtracts, is unchecked, as are the density, the permittivity and the bonds.", "properties": {}}, "caveats": ["The barriers rest on the dipoles of the film's faces, which the potential and the assumed amount of hydrogen set, and the standard errors leave that out. The potential feels no long-range field, and nothing keeps a film unpolarised. So a stack's barriers are for the film's middle, between faces whose own can differ by 2 eV. An insulator that is grown on a sheet may meet it quite differently, and its screening of the sheet's gap isn't included.", "A stack has a gap if r²SCAN gives it over 0.3 eV at its one k-point. The others are averaged in, and the mean is unsound if they are the majority.", "By our own rule, a cell is partly crystallised if its cations' strongest Bragg peak is over half a perfect crystal's. Glassy ones have 0.15 to 0.4 of it, and some lie between.", "The hybrid's gaps of these glasses can miss those of real films by about 2 eV either way. Silica's is 9.9 eV against a measured 8.9 (Afanas'ev and Stesmans, 2000).", "The quick quench leaves defects in some films, such as molecules of water, or silicon with under four anions."], "this_stack": {"electron_barrier_ev": 0.053, "hole_barrier_ev": 1.586, "r2scan_gap_at_one_k_point_ev": 1.598}, "mean_of_all_stacks": {"electron_barrier_ev": -0.059, "hole_barrier_ev": 1.697, "percent_with_a_gap": 100.0}, "partly_crystallised": false, "strongest_bragg_peak_of_the_cations": 0.208, "closest_pair_across_without_hydrogen": {"atoms": "Se–O", "angstrom": 3.15}, "hydrogens_on_no_anion": 0, "oxygens_with_two_or_more_hydrogens": 0, "quench_ps": 15.3, "structure_from_learned_potential": {"lattice_angstrom": [[11.46, 0.0, 0.0], [-5.73, 9.924, 0.0], [0.0, 0.0, 24.266]], "sites_fractional": [["Mo", 0.1726, 0.6961, 0.0729], ["Se", 0.8408, 0.3656, 0.0064], ["Se", 0.8391, 0.3638, 0.14], ["Mo", 0.3396, 0.0293, 0.0714], ["Se", 0.0063, 0.6959, 0.0044], ["Se", 0.0061, 0.697, 0.141], ["Mo", 0.1721, 0.1955, 0.0717], ["Se", 0.8393, 0.8622, 0.0039], ["Se", 0.8393, 0.8623, 0.1402], ["Mo", 0.3391, 0.5287, 0.0723], ["Se", 0.0052, 0.1962, 0.004], ["Se", 0.0064, 0.1953, 0.1407], ["Mo", 0.5058, 0.8619, 0.0718], ["Se", 0.1723, 0.5297, 0.005], ["Se", 0.1736, 0.5295, 0.1411], ["Mo", 0.5064, 0.3621, 0.0717], ["Se", 0.1723, 0.029, 0.0033], ["Se", 0.1735, 0.0296, 0.1398], ["Mo", 0.6725, 0.6954, 0.0721], ["Se", 0.3395, 0.3626, 0.0037], ["Se", 0.3396, 0.3615, 0.1398], ["Mo", 0.8402, 0.0292, 0.072], ["Se", 0.5057, 0.695, 0.0037], ["Se", 0.5056, 0.6955, 0.1403], ["Mo", 0.6724, 0.1955, 0.072], ["Se", 0.3388, 0.8613, 0.0038], ["Se", 0.3402, 0.8637, 0.1401], ["Mo", 0.8392, 0.5315, 0.0729], ["Se", 0.5071, 0.1959, 0.0032], ["Se", 0.5056, 0.1954, 0.1395], ["Mo", 0.0063, 0.8627, 0.0721], ["Se", 0.6731, 0.5295, 0.0037], ["Se", 0.6708, 0.5286, 0.1407], ["Mo", 0.0072, 0.3626, 0.073], ["Se", 0.6732, 0.0291, 0.0037], ["Se", 0.6721, 0.0279, 0.1393], ["Ti", 0.6601, 0.2341, 0.4122], ["O", 0.3471, 0.9031, 0.7723], ["O", 0.5741, 0.1637, 0.5731], ["Ti", 0.8691, 0.4803, 0.4967], ["O", 0.299, 0.6674, 0.5898], ["Ti", 0.558, 0.3163, 0.5533], ["O", 0.9884, 0.2206, 0.5337], ["O", 0.3578, 0.5688, 0.3709], ["Ti", 0.7293, 0.6212, 0.7282], ["O", 0.3529, 0.1686, 0.6095], ["Ti", 0.502, 0.1653, 0.6614], ["O", 0.4308, 0.8991, 0.5407], ["O", 0.8267, 0.0948, 0.6277], ["Ti", 0.9116, 0.5099, 0.3569], ["Ti", 0.3181, 0.5592, 0.6524], ["O", 0.1294, 0.2828, 0.7781], ["O", 0.9127, 0.9702, 0.5399], ["O", 0.8329, 0.0922, 0.4085], ["O", 0.7836, 0.8671, 0.6543], ["Ti", 0.2824, 0.2838, 0.5953], ["O", 0.4143, 0.7584, 0.6873], ["Ti", 0.9922, 0.3151, 0.3717], ["N", 0.3715, 0.9755, 0.6542], ["Ti", 0.4073, 0.8444, 0.6205], ["N", 0.5754, 0.1013, 0.3486], ["Ti", 0.3372, 0.7278, 0.5001], ["Ti", 0.8482, 0.6798, 0.5836], ["Ti", 0.4006, 0.378, 0.4687], ["Ti", 0.692, 0.1768, 0.8319], ["O", 0.3005, 0.5406, 0.4892], ["Ti", 0.7518, 0.8997, 0.5778], ["Ti", 0.6445, 0.4992, 0.3622], ["O", 0.7651, 0.6813, 0.3685], ["O", 0.4696, 0.4191, 0.5638], ["Ti", 0.524, 0.4841, 0.6428], ["O", 0.2979, 0.2207, 0.3102], ["Ti", 0.5845, 0.0549, 0.5207], ["Ti", 0.3244, 0.4147, 0.333], ["O", 0.0502, 0.5182, 0.5231], ["N", 0.2039, 0.0537, 0.8009], ["O", 0.0763, 0.1056, 0.4459], ["N", 0.7666, 0.4699, 0.3042], ["O", 0.9159, 0.3626, 0.6055], ["Ti", 0.0762, 0.0935, 0.5214], ["N", 0.331, 0.398, 0.6524], ["Ti", 0.548, 0.3577, 0.7818], ["N", 0.763, 0.2632, 0.4843], ["O", 0.816, 0.8366, 0.4444], ["O", 0.5865, 0.8872, 0.611], ["Ti", 0.8149, 0.9265, 0.3868], ["Ti", 0.1398, 0.119, 0.3765], ["O", 0.4784, 0.2764, 0.4848], ["Ti", 0.2958, 0.0179, 0.7429], ["Ti", 0.6088, 0.8042, 0.685], ["Ti", 0.1894, 0.842, 0.3957], ["Ti", 0.0682, 0.1054, 0.7909], ["O", 0.3446, 0.8531, 0.3629], ["O", 0.0677, 0.8721, 0.4429], ["O", 0.9581, 0.0294, 0.7314], ["O", 0.4387, 0.7091, 0.8126], ["N", 0.1397, 0.3866, 0.8911], ["O", 0.1104, 0.2619, 0.3453], ["O", 0.06, 0.4838, 0.3466], ["O", 0.5407, 0.5384, 0.4376], ["O", 0.1534, 0.9792, 0.688], ["Ti", 0.9893, 0.2365, 0.6174], ["Ti", 0.4339, 0.1609, 0.3376], ["O", 0.5913, 0.3516, 0.6359], ["O", 0.7275, 0.5998, 0.6516], ["Ti", 0.9941, 0.2851, 0.8428], ["N", 0.9278, 0.6821, 0.5097], ["Ti", 0.1158, 0.8202, 0.512], ["O", 0.9064, 0.7637, 0.7322], ["O", 0.6245, 0.8445, 0.3643], ["Ti", 0.6913, 0.2577, 0.2971], ["Ti", 0.8582, 0.1742, 0.4786], ["Ti", 0.1161, 0.4175, 0.7391], ["O", 0.2733, 0.4412, 0.2653], ["O", 0.6984, 0.2254, 0.677], ["N", 0.7421, 0.4541, 0.5533], ["O", 0.509, 0.4876, 0.3214], ["O", 0.1425, 0.5396, 0.6756], ["O", 0.5278, 0.4707, 0.7201], ["O", 0.9758, 0.9856, 0.3495], ["O", 0.7227, 0.7342, 0.5612], ["O", 0.1612, 0.417, 0.5908], ["N", 0.4493, 0.1901, 0.7299], ["O", 0.0396, 0.443, 0.7956], ["O", 0.1006, 0.1529, 0.6071], ["Ti", 0.0745, 0.5516, 0.6061], ["Ti", 0.4858, 0.872, 0.7821], ["O", 0.5209, 0.2161, 0.2716], ["O", 0.5123, 0.6391, 0.6388], ["O", 0.8109, 0.1941, 0.7764], ["N", 0.2196, 0.7747, 0.4644], ["Ti", 0.5114, 0.6765, 0.4068], ["O", 0.0235, 0.7074, 0.3686], ["O", 0.2367, 0.2922, 0.5165], ["Ti", 0.4635, 0.576, 0.7783], ["O", 0.7825, 0.2055, 0.2521], ["O", 0.9829, 0.8384, 0.6141], ["O", 0.7221, 0.0166, 0.5195], ["O", 0.5783, 0.9923, 0.8346], ["N", 0.4731, 0.7867, 0.4491], ["O", 0.5345, 0.0535, 0.4481], ["Ti", 0.5137, 0.9321, 0.3872], ["O", 0.979, 0.1124, 0.8499], ["O", 0.5908, 0.2584, 0.8291], ["O", 0.7258, 0.4856, 0.7686], ["O", 0.1829, 0.8048, 0.5835], ["Ti", 0.7913, 0.412, 0.6263], ["N", 0.9384, 0.5834, 0.6265], ["N", 0.5572, 0.3042, 0.3804], ["O", 0.0263, 0.3388, 0.4455], ["O", 0.1738, 0.0034, 0.5387], ["Ti", 0.1394, 0.4118, 0.5122], ["O", 0.3102, 0.5203, 0.7345], ["N", 0.8167, 0.3075, 0.3631], ["Ti", 0.7838, 0.1401, 0.7035], ["O", 0.4758, 0.4478, 0.8207], ["O", 0.2551, 0.0314, 0.3744], ["N", 0.8323, 0.2533, 0.8822], ["Ti", 0.9558, 0.8992, 0.6865], ["N", 0.6298, 0.7142, 0.7462], ["O", 0.6359, 0.9653, 0.7241], ["N", 0.8199, 0.5108, 0.4245], ["Ti", 0.2145, 0.968, 0.6164], ["O", 0.9817, 0.2748, 0.6924], ["Ti", 0.8937, 0.72, 0.4283], ["O", 0.3098, 0.3095, 0.4066], ["H", 0.78, 0.5264, 0.2697], ["H", 0.1849, 0.4266, 0.2599], ["H", 0.277, 0.2083, 0.2714], ["H", 0.748, 0.1439, 0.2213], ["H", 0.192, 0.3478, 0.9097], ["H", 0.201, 0.4863, 0.8839], ["H", 0.2367, 0.0526, 0.8399], ["H", 0.8376, 0.3054, 0.9168]]}, "structure_after_r2scan": {"lattice_angstrom": [[11.46, 0.0, 0.0], [-5.73, 9.924, 0.0], [0.0, 0.0, 24.266]], "sites_fractional": [["Mo", 0.1631, 0.7326, 0.0746], ["Se", 0.8306, 0.401, 0.0066], ["Se", 0.8294, 0.3997, 0.1425], ["Mo", 0.3304, 0.0662, 0.0736], ["Se", 0.9971, 0.7334, 0.0059], ["Se", 0.9968, 0.7333, 0.1431], ["Mo", 0.1636, 0.2327, 0.0739], ["Se", 0.8303, 0.8995, 0.0056], ["Se", 0.8297, 0.8991, 0.1428], ["Mo", 0.3302, 0.5659, 0.074], ["Se", 0.996, 0.2321, 0.0059], ["Se", 0.9978, 0.2326, 0.1428], ["Mo", 0.4956, 0.8979, 0.0737], ["Se", 0.1629, 0.5662, 0.006], ["Se", 0.1638, 0.5656, 0.143], ["Mo", 0.498, 0.3994, 0.0734], ["Se", 0.163, 0.0658, 0.0054], ["Se", 0.1645, 0.0668, 0.1426], ["Mo", 0.6631, 0.7328, 0.0741], ["Se", 0.3311, 0.3996, 0.0056], ["Se", 0.3317, 0.399, 0.1419], ["Mo", 0.8303, 0.0658, 0.0741], ["Se", 0.4964, 0.7321, 0.0052], ["Se", 0.4962, 0.732, 0.1426], ["Mo", 0.6627, 0.2324, 0.0738], ["Se", 0.3291, 0.8983, 0.0054], ["Se", 0.3303, 0.8999, 0.1426], ["Mo", 0.8303, 0.5674, 0.0744], ["Se", 0.497, 0.2323, 0.0047], ["Se", 0.4965, 0.2331, 0.1419], ["Mo", 0.9968, 0.8996, 0.0744], ["Se", 0.6646, 0.5672, 0.0053], ["Se", 0.6628, 0.5659, 0.1427], ["Mo", 0.9971, 0.3991, 0.0745], ["Se", 0.6631, 0.0652, 0.0053], ["Se", 0.6615, 0.0644, 0.1415], ["Ti", 0.6548, 0.2157, 0.4121], ["O", 0.3562, 0.9013, 0.7728], ["O", 0.5709, 0.1514, 0.573], ["Ti", 0.8708, 0.4757, 0.4975], ["O", 0.2993, 0.6537, 0.588], ["Ti", 0.5523, 0.3025, 0.5537], ["O", 0.987, 0.2072, 0.5321], ["O", 0.352, 0.5489, 0.3701], ["Ti", 0.7341, 0.6136, 0.7272], ["O", 0.3522, 0.1629, 0.609], ["Ti", 0.5101, 0.1601, 0.6627], ["O", 0.4383, 0.8854, 0.5384], ["O", 0.8247, 0.083, 0.6278], ["Ti", 0.9132, 0.4966, 0.3573], ["Ti", 0.3238, 0.5573, 0.6521], ["O", 0.1401, 0.2752, 0.7756], ["O", 0.9131, 0.9591, 0.5401], ["O", 0.8308, 0.0732, 0.4055], ["O", 0.7852, 0.8563, 0.6539], ["Ti", 0.2798, 0.2799, 0.5946], ["O", 0.4141, 0.7502, 0.6834], ["Ti", 0.9885, 0.2973, 0.3688], ["N", 0.3767, 0.9723, 0.6543], ["Ti", 0.4028, 0.8365, 0.6173], ["N", 0.5758, 0.087, 0.3481], ["Ti", 0.3415, 0.7155, 0.4989], ["Ti", 0.8509, 0.676, 0.5847], ["Ti", 0.3985, 0.3651, 0.4668], ["Ti", 0.7016, 0.1784, 0.8336], ["O", 0.3018, 0.5267, 0.4875], ["Ti", 0.7496, 0.8889, 0.5776], ["Ti", 0.6441, 0.4873, 0.3613], ["O", 0.7666, 0.6698, 0.3681], ["O", 0.4687, 0.4097, 0.5649], ["Ti", 0.5237, 0.4739, 0.643], ["O", 0.298, 0.2052, 0.307], ["Ti", 0.591, 0.0495, 0.5195], ["Ti", 0.321, 0.3976, 0.3316], ["O", 0.0511, 0.5027, 0.5211], ["N", 0.203, 0.0435, 0.8007], ["O", 0.0751, 0.0912, 0.4447], ["N", 0.7697, 0.4578, 0.3048], ["O", 0.9156, 0.3503, 0.6051], ["Ti", 0.0759, 0.081, 0.5201], ["N", 0.3312, 0.3919, 0.653], ["Ti", 0.5508, 0.3518, 0.7819], ["N", 0.7594, 0.2418, 0.4837], ["O", 0.8196, 0.8239, 0.444], ["O", 0.587, 0.8761, 0.6101], ["Ti", 0.8141, 0.9079, 0.3848], ["Ti", 0.1387, 0.1023, 0.3753], ["O", 0.4766, 0.2648, 0.4845], ["Ti", 0.2993, 0.011, 0.7434], ["Ti", 0.6102, 0.7968, 0.6844], ["Ti", 0.1923, 0.8295, 0.3955], ["Ti", 0.0701, 0.0986, 0.7914], ["O", 0.3445, 0.8367, 0.3617], ["O", 0.0716, 0.8608, 0.4428], ["O", 0.9567, 0.0212, 0.7323], ["O", 0.4497, 0.7089, 0.8129], ["N", 0.1523, 0.3942, 0.89], ["O", 0.1093, 0.2438, 0.3448], ["O", 0.0575, 0.4663, 0.3438], ["O", 0.542, 0.5241, 0.4356], ["O", 0.1569, 0.9727, 0.6885], ["Ti", 0.9881, 0.2222, 0.6159], ["Ti", 0.4354, 0.1478, 0.3347], ["O", 0.5926, 0.3424, 0.6359], ["O", 0.7326, 0.5872, 0.6507], ["Ti", 0.0045, 0.287, 0.8442], ["N", 0.9331, 0.6714, 0.5108], ["Ti", 0.1203, 0.8131, 0.5125], ["O", 0.9102, 0.7578, 0.7313], ["O", 0.6215, 0.8261, 0.362], ["Ti", 0.6949, 0.2485, 0.2976], ["Ti", 0.8572, 0.1564, 0.4761], ["Ti", 0.1228, 0.407, 0.7377], ["O", 0.2655, 0.4268, 0.266], ["O", 0.7028, 0.218, 0.6777], ["N", 0.7382, 0.4374, 0.552], ["O", 0.5097, 0.4757, 0.3209], ["O", 0.1448, 0.5257, 0.6735], ["O", 0.5311, 0.462, 0.72], ["O", 0.9759, 0.9665, 0.3485], ["O", 0.723, 0.7228, 0.5611], ["O", 0.1607, 0.3993, 0.5878], ["N", 0.4533, 0.1837, 0.7309], ["O", 0.046, 0.435, 0.7936], ["O", 0.1001, 0.1408, 0.6072], ["Ti", 0.074, 0.5331, 0.6042], ["Ti", 0.4977, 0.8744, 0.7854], ["O", 0.5273, 0.2025, 0.2694], ["O", 0.518, 0.6309, 0.6393], ["O", 0.8149, 0.1897, 0.7769], ["N", 0.2242, 0.7663, 0.4651], ["Ti", 0.5093, 0.6585, 0.4039], ["O", 0.0255, 0.6924, 0.3696], ["O", 0.2362, 0.2789, 0.5146], ["Ti", 0.4682, 0.5717, 0.7791], ["O", 0.8039, 0.2105, 0.2564], ["O", 0.9879, 0.8312, 0.6137], ["O", 0.7221, 0.002, 0.5178], ["O", 0.5895, 0.9931, 0.8382], ["N", 0.4761, 0.7712, 0.447], ["O", 0.5325, 0.0359, 0.4473], ["Ti", 0.5138, 0.9153, 0.3861], ["O", 0.9855, 0.1139, 0.8504], ["O", 0.5975, 0.2553, 0.8298], ["O", 0.7291, 0.4781, 0.7677], ["O", 0.1994, 0.806, 0.5833], ["Ti", 0.7924, 0.4045, 0.6247], ["N", 0.9434, 0.5739, 0.6232], ["N", 0.556, 0.2896, 0.3784], ["O", 0.0256, 0.3223, 0.4425], ["O", 0.1766, 0.995, 0.5379], ["Ti", 0.138, 0.3969, 0.5091], ["O", 0.3165, 0.5195, 0.7351], ["N", 0.8155, 0.2951, 0.3663], ["Ti", 0.7885, 0.1327, 0.7045], ["O", 0.4777, 0.4407, 0.8204], ["O", 0.2571, 0.0177, 0.3726], ["N", 0.8445, 0.2603, 0.8833], ["Ti", 0.9593, 0.8945, 0.6867], ["N", 0.6333, 0.7058, 0.7445], ["O", 0.6378, 0.9571, 0.7255], ["N", 0.8211, 0.5014, 0.4257], ["Ti", 0.2209, 0.9662, 0.6167], ["O", 0.9839, 0.2638, 0.6915], ["Ti", 0.8964, 0.7084, 0.4283], ["O", 0.3096, 0.2942, 0.4043], ["H", 0.7847, 0.5124, 0.2696], ["H", 0.1854, 0.4327, 0.2603], ["H", 0.2719, 0.1908, 0.2687], ["H", 0.7785, 0.15, 0.2253], ["H", 0.2034, 0.3594, 0.9123], ["H", 0.2078, 0.4959, 0.8863], ["H", 0.228, 0.03, 0.8397], ["H", 0.8518, 0.3229, 0.9146]]}, "definitions": "The barrier for holes is the channel's valence edge less the insulator's, and that for electrons is the insulator's conduction edge less the channel's. By our own rule, the glass's valence edge passes over one filled level for every 20 anions, which in oxides usually puts it 0.2 to 0.7 eV under the highest, and with nitrogen can put it further. Its conduction edge passes over up to as many empty levels that are spread over fewer than ten atoms.", "run_times": ["r²SCAN and HSE06 on the channel in our DFT code, 2 runs (3 to 12 atoms): 10 to 58 s each on 16 vCPUs (AMD EPYC).", "melt, quench and vibrations of the glass with PET-MAD, 6 runs (107 atoms): 2,569 to 3,257 s each on 4 vCPUs (AMD EPYC).", "r²SCAN relaxation of the glass in our DFT code, 6 runs (107 atoms): 249 to 757 s each on 16 vCPUs (AMD EPYC).", "levels of the glass in our DFT code, once with HSE06 and twice with dielectric-dependent PBE0, 6 runs (107 atoms): 299 to 1,063 s each on 16 vCPUs (AMD EPYC, Intel Xeon).", "melt and quench of the film with PET-MAD, 16 runs (138 atoms): 1,024 to 2,272 s each on 4 vCPUs (AMD EPYC, Intel Xeon).", "relaxation of the sheet on the film with PET-MAD and D3, 16 runs (174 atoms): 271 to 830 s each on 4 vCPUs (AMD EPYC, Intel Xeon).", "r²SCAN+rVV10 relaxation of the stack in our DFT code, 16 runs (174 atoms): 95 to 164 s each on 16 vCPUs (AMD EPYC, Intel Xeon)."]}